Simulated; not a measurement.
{"formula": "GeSiF6", "space_group": "Fmmm", "property": "lattice thermal conductivity", "of": {"temperature_K": 300}, "method": {"name": "harmonic phonons by finite displacements in r²SCAN+rVV10", "program": "Our DFT code for the forces and phonopy 4.13 for the interpolation, with our own scripts for the force constants and sums", "known_error": "In our tests of r²SCAN, 11 of 136 crystals with a measured structure had an imaginary mode, and in 7 crystals whose lowest mode was at 20i to 73i cm⁻¹, VASP's lay within 9 cm⁻¹ of it."}, "notes": ["Wavevectors q are in the reciprocal axes of the conventional cell.", "The remaining notes are on the crystal's structure and ground state.", "The gap of a halide in r²SCAN+rVV10 is typically 25 to 35% too narrow, by our tests."], "values": {"conductivity_W_per_m_K": null}, "structure": {"cell": {"a": 6.348, "b": 7.787, "c": 10.04}, "sites": [["Ge", "4a", 0, 0, 0], ["Si", "4b", 0, 0, 0.5], ["F", "8h", 0, 0.2804, 0], ["F", "16n", 0.1901, 0, 0.3825]], "relaxed_in": "r²SCAN+rVV10", "starting_structure": "a calculated one from the Alexandria database"}, "ground_state": {"method": "r²SCAN+rVV10", "program": "our DFT code", "energy_above_hull_meV_per_atom": 121, "magnetic_order": "none"}, "notes_on_the_results": {"notes": ["No conductivity was calculated, since the Boltzmann equation needs every phonon to be real.", "There are imaginary modes at 8 of the 8 wavevectors that were calculated. The lowest calculated mode is 125i cm⁻¹ at the zone-boundary point q = (0, 1, 0). It has 67% of its kinetic energy on F and 32% on Ge, and moves the atoms mostly along a. F moves furthest. So the crystal would distort at 0 K, unless zero-point motion prevents it. Heat can make such a structure stable, which harmonic phonons can't show."]}, "run_times": {"this_property": ["Our DFT code, r²SCAN+rVV10 single point, 11 runs (8 atoms, 128 k-points): 11 to 23 s each on 4 vCPUs (Intel Xeon), summing to 3.4 min.", "Our DFT code, r²SCAN+rVV10 single point, 43 runs: from 4 s (16 atoms, 64 k-points) to 27 s (32 atoms, 32 k-points) on 16 vCPUs, summing to 8.6 min.", "Our DFT code, r²SCAN DFPT permittivity and Born charges with their ground state (8 atoms, 72 k-points, further k-points of its own for the field's response): 19 s on 4 vCPUs (Intel Xeon).", "phonopy, phonon spectrum and thermal properties from given force constants (8 atoms): 4 s on 4 vCPUs (Intel Xeon).", "phonopy, phonon density of states from given force constants (8 atoms): 2 s on 4 vCPUs (Intel Xeon).", "Together these used 2.5 vCPU-hours."]}}